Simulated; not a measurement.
{"formula": "Cu3Cr4(PO4)6", "space_group": "P-1", "property": "surface energy and band edges", "of": {"face": "(0 1 0)", "terminations": ["O, with CrO2 at 0.52 Å beneath it as cut", "O, with CrO2 at 0.52 Å beneath it as cut"]}, "method": {"name": "r²SCAN+U (U = 1 eV on Cr) on a slab, with HSE06 for the band edges that are marked so", "program": "dft", "known_error": "Magnets with a gap are untested, and on ten faces of other crystals ionisation energies were on average 0.8 eV too low in r²SCAN and 0.4 eV off in HSE06, and up to 1.7 and 1.1 too low. No slab in those tests had a U."}, "notes": ["The slab was started in the crystal's magnetic order, and no other was tried at the face.", "The band edges are the crystal's own, and leave out the face's states in the gap, which either side may hold.", "The moments are sizes, for each element's outermost atoms, however deep those lie. Each is within a sphere whose radius is about 0.4 of its atom's shortest bond, so a change in that bond at the face changes the value by that alone.", "The cut isn't flat, but goes round some atoms.", "The cut breaks 10.8 Cr–O (2.02 to 2.07 Å) and 3.6 Cu–O (2.16 to 2.17 Å) bonds per nm², for the two new faces together.", "The slab's two sides end in the same planes, but their atoms may lie differently, so its energy and stress are their means, and any pair of numbers has one for each.", "With a U, the d or f electrons at a face may have several states, and no other was sought.", "The slab is bare and stoichiometric. A learned potential (PET-OMat) chose its cut and starting positions, from which r²SCAN+U relaxed it, with its middle held. A reconstruction may have been missed.", "The remaining notes are on the crystal's structure and ground state.", "r²SCAN binds monovalent Cu in oxides too weakly against divalent Cu and the metal, by about 0.1 eV for each Cu atom in our test against measurement. So it makes Cu₂O unstable against CuO and Cu, though the real one is stable.", "r²SCAN+U can choose the wrong magnetic order, or give one to a crystal that really has none."], "caution": "Some of these results are doubtful; see the notes after them.", "structure": {"cell": {"a": 6.23, "b": 7.824, "c": 9.296, "alpha": 106.66, "beta": 107.17, "gamma": 100.71}, "sites": [["Cu", "1a", 0, 0, 0], ["Cu", "2i", 0.288, 0.8182, 0.3008], ["Cr", "2i", 0.0476, 0.7098, 0.5205], ["Cr", "2i", 0.3811, 0.4582, 0.1087], ["P", "2i", 0.097, 0.6047, 0.8371], ["P", "2i", 0.2234, 0.145, 0.7636], ["P", "2i", 0.3994, 0.2377, 0.3694], ["O", "2i", 0.0086, 0.1872, 0.6563], ["O", "2i", 0.078, 0.5537, 0.6582], ["O", "2i", 0.1167, 0.5246, 0.1566], ["O", "2i", 0.1249, 0.8061, 0.9195], ["O", "2i", 0.2042, 0.9424, 0.6981], ["O", "2i", 0.2227, 0.202, 0.9378], ["O", "2i", 0.2497, 0.292, 0.4662], ["O", "2i", 0.287, 0.0347, 0.245], ["O", "2i", 0.3165, 0.5492, 0.922], ["O", "2i", 0.36, 0.739, 0.5014], ["O", "2i", 0.442, 0.3626, 0.2763], ["O", "2i", 0.4545, 0.262, 0.7622]], "relaxed_in": "r²SCAN+U (U = 1 eV on Cr)", "starting_structure": "a calculated one from the Open Quantum Materials Database", "slab": {"atoms": 222, "thickness_A": 21.5, "surface_cell": {"a": 9.54, "b": 12.46, "gamma": 68.6}}}, "values": {"mean_surface_energy_J_per_m2": 0.9, "ionisation_energy_eV": [6.88, 6.91], "electron_affinity_eV": [5.85, 5.88], "ionisation_energy_hse06_eV": [7.95, 7.98], "electron_affinity_hse06_eV": [4.69, 4.72], "filled_surface_states_above_valence_top_eV": 0.41, "mean_tensile_surface_stress_averaged_over_directions_N_per_m": 0.6, "outer_atoms_move_out_from_slab_middle_A": [{"O": -0.17}, {"O": -0.16}], "moment_within_spheres_of_topmost_atoms_μB": [{"Cr": 2.29, "Cu": 0.69}, {"Cr": 2.29, "Cu": 0.69}], "their_moment_within_spheres_in_the_crystal_μB": [{"Cr": 2.34, "Cu": 0.7}, {"Cr": 2.34, "Cu": 0.7}]}, "ground_state": {"method": "r²SCAN+U", "program": "dft", "energy_above_hull_meV_per_atom": 4, "magnetic_order": "antiferromagnetic"}, "notes_on_the_results": {"notes": ["The surface stress isn't converged with thickness: a thinner slab gives 0.8 N/m.", "The remaining notes are on the crystal's structure and ground state.", "The crystal has moments on Cu, which has no U, and in our tests on such compounds the gap in r²SCAN+U was typically a third of HSE06's."]}, "run_times": {"this_property": ["The learned potential PET-OMat, first guess at the structure, which DFT may not use (74 atoms): 32 s on 4 vCPUs (AMD EPYC).", "The learned potential PET-OMat, screening and relaxations of candidate slabs, 6 runs: from 9 s (at most 96 atoms) to 17 min (at most 200 atoms, 9 faces) on 16 vCPUs, summing to 33 min.", "r²SCAN+U single point, 19 runs (spin-polarised): from 25 s (74 atoms, 16 k-points) to 15 min (222 atoms, 12 k-points, cell with vacuum) on 16 vCPUs, summing to 86 min.", "r²SCAN+U single point, 2 runs (spin-polarised): 19 min (74 atoms, 300 k-points) and 22 min (222 atoms, 30 k-points, cell with vacuum) on 32 vCPUs (Intel Xeon).", "r²SCAN+U relaxation in a fixed cell, 5 runs (spin-polarised, cell with vacuum): from 3.4 min (148 atoms, 4 k-points, 6 steps) to 14 min (222 atoms, 6 k-points, 7 steps) on 16 vCPUs (AMD EPYC), summing to 38 min.", "r²SCAN+U relaxation in a fixed cell (222 atoms, 9 k-points, spin-polarised, cell with vacuum, 6 steps): 11 min on 32 vCPUs (AMD EPYC).", "r²SCAN+U single point with band energies, 4 runs (spin-polarised): from 31 s (74 atoms, 12 k-points, bands at 1 k-point) to 20 min (222 atoms, 9 k-points, bands at 14 k-points, cell with vacuum) on 16 vCPUs (AMD EPYC), summing to 55 min.", "HSE06 single point (74 atoms, 8 k-points, spin-polarised): 79 s on 32 vCPUs (AMD EPYC).", "HSE06 single point, 3 runs (148 atoms, 4 k-points, spin-polarised, cell with vacuum): 16 min each on 16 vCPUs (AMD EPYC), summing to 47 min.", "Together these used 98 vCPU-hours.", "These runs were for 4 cuts of its faces together."]}}